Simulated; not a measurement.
{"formula": "LiAgPdCl6", "space_group": "P4_2nm", "property": "electric field gradients and quadrupole couplings", "method": {"name": "r²SCAN", "program": "dft", "known_error": "In our tests on 74 crystals, 83 quadrupole couplings of various elements lay typically 10% from the measured ones, and within 25% four times in five, though small ones can be far off."}, "notes": ["The gradients are for atoms at rest. Vzz is the tensor's principal value of largest size. A coupling is the size of eQVzz/h, for the isotope's tabulated quadrupole moment Q (Stone, IAEA, INDC(NDS)-0833, 2021). A site's number counts its element's sites in the structure's order.", "The remaining notes are on the crystal's structure and ground state.", "r²SCAN puts Cu's and Ag's filled d levels too high, so such a compound's gap is typically 1 to 2 eV too narrow, and can close."], "caution": "Some of these results are doubtful; see the notes after them.", "values": {"sites": {"Li": {"Vzz_1e21_V_per_m2": -0.029, "asymmetry": 0.89, "isotope": "7Li", "quadrupole_coupling_size_MHz": 0.028, "highest_NQR_line_MHz": 0.016}, "Ag": {"Vzz_1e21_V_per_m2": -2.94, "asymmetry": 0.11}, "Pd": {"Vzz_1e21_V_per_m2": null}, "Cl1": {"Vzz_1e21_V_per_m2": 26.6, "asymmetry": 0.37, "Vzz_axis": "towards a neighbouring Pd", "isotope": "35Cl", "quadrupole_coupling_size_MHz": 52.6, "highest_NQR_line_MHz": 26.9}, "Cl2": {"Vzz_1e21_V_per_m2": 23.3, "asymmetry": 0.54, "Vzz_axis": "towards a neighbouring Pd", "isotope": "35Cl", "quadrupole_coupling_size_MHz": 46.1, "highest_NQR_line_MHz": 24.1}, "Cl3": {"Vzz_1e21_V_per_m2": 28.2, "asymmetry": 0.32, "Vzz_axis": "towards a neighbouring Pd", "isotope": "35Cl", "quadrupole_coupling_size_MHz": 55.8, "highest_NQR_line_MHz": 28.4}}}, "structure": {"cell": {"a": 5.992, "c": 11.166}, "sites": [["Li", "2a", 0, 0, 0], ["Ag", "2a", 0, 0, 0.3263], ["Pd", "2a", 0, 0, 0.6691], ["Cl", "4c", 0.1865, 0.1865, 0.8238], ["Cl", "4c", 0.1905, 0.1905, 0.5153], ["Cl", "4c", 0.2199, 0.2199, 0.1685]], "relaxed_in": "r²SCAN", "starting_structure": "a calculated one from the Alexandria database"}, "ground_state": {"method": "r²SCAN", "program": "dft", "energy_above_hull_meV_per_atom": 37, "magnetic_order": "none"}, "notes_on_the_results": {"notes": ["In 10²¹ V/m², Vzz comes out as +1.07 (asymmetry 0.21) at Pd. That isn't given as a value, since it's what is left of large parts that cancel, on which our codes have disagreed.", "By Löwdin's projections, Cl1's p orbital along the axis of Vzz holds 1.53 electrons, and the two across it 1.95 each on average; Cl2's p orbital along the axis of Vzz holds 1.56 electrons, and the two across it 1.93 each on average; Cl3's p orbital along the axis of Vzz holds 1.53 electrons, and the two across it 1.96 each on average. These counts move charge from anions to cations, so they compare only between sites with like neighbours, and to about 0.03 electron. In our tests such counts followed large changes of a gradient, but not always those of about 10%.", "Where the asymmetry is near 1, Vzz's sign and axis say little."]}, "run_times": {"this_property": ["r²SCAN single point with electric field gradients (18 atoms, 100 k-points): 34 s on 4 vCPUs (Intel Xeon).", "r²SCAN single point (18 atoms, 100 k-points): 38 s on 4 vCPUs (Intel Xeon).", "Together these used 4.8 vCPU-minutes."]}}